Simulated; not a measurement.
{"formula": "ScGaCr2O6", "space_group": "R3", "property": "lattice thermal conductivity", "of": {"temperature_K": 600}, "method": {"name": "the phonons' Boltzmann equation with three-phonon, four-phonon and isotope scattering but none by spins, and wave-like tunnelling between branches, on forces from r²SCAN+U", "program": "The DFT code, phono3py 4.13 and FourPhonon 1.3, with our own scripts for the force constants", "known_error": "In our test of r²SCAN near 300 K on 44 crystals that are bonded in three dimensions, it lay typically 13% above single crystals' measured values and 50% above polycrystals', and one in ten was off by a factor of 2. None of those was a metal or a magnet, or held hydrogen."}, "notes": ["The crystal is taken as perfectly ordered, and any mixing of its elements on one kind of site, as in a solid solution, would usually lower the conductivity, and greatly if their masses differ widely.", "The conductivity is a mean over directions, for the perfect lattice as it is at 0 K, whether or not that survives to this temperature.", "The force constants were fitted to the forces in 142 randomly displaced supercells, with Born charges found by perturbation theory with PBEsol+U, on the crystal as relaxed in that, with a U of 2.8 eV on Cr.", "The forces are those of the ferromagnetic state that was calculated, at 0 K. Heat that the spins carry is left out, and so is their scattering of phonons. That scattering would lower the lattice's part, above all where the spins are disordered. In our test at 300 K, MnF₂, MnO and MnTe, and NiO and Fe₂O₃ with a U, came out at 0.7 to 1.4 times their measured conductivities, but Cr₂O₃ at 3.4 times.", "The strongest bonds set the cubic forces' share, which says little of a loosely held atom.", "The carriers' medians are weighted by the heat that each mode carries, and that of the free path needn't be the product of the other two. These medians follow whichever modes still carry the heat, so more scattering can raise them.", "Branches are counted from the lowest at each wavevector.", "The phonons' mesh has 1,089 wavevectors, and a listed mode's share of the heat is that of all its equivalent wavevectors together. The modes nearest Γ also stand for the longer waves that the mesh misses, so their shares, and those of the lowest frequencies, depend on the mesh.", "Tunnelling between branches is in the conductivity, and is left out of the shares of the heat and of the medians.", "An element's sites are numbered in the order in which the structure lists them.", "The heat capacity and the diffusivity too are the vibrations' alone.", "Wavevectors q are in the reciprocal axes of the conventional cell.", "The remaining notes are on the crystal's structure and ground state.", "In our tests on oxides, the gap in r²SCAN with a U missed measured ones by 0.5 eV on average, and was about as often too wide as too narrow.", "r²SCAN+U can choose the wrong magnetic order, or give one to a crystal that really has none."], "structure": {"cell": {"a": 5.079, "c": 13.655}, "sites": [["Sc", "3a", 0, 0, 0], ["Ga", "3a", 0, 0, 0.4956], ["Cr", "3a", 0, 0, 0.291], ["Cr", "3a", 0, 0, 0.7926], ["O", "9b", 0.0033, 0.3103, 0.8868], ["O", "9b", 0.0204, 0.7155, 0.39]], "relaxed_in": "r²SCAN+U (U = 1 eV on Cr)", "starting_structure": "a calculated one from the Alexandria database"}, "values": {"conductivity_W_per_m_K": 7.5, "conductivity_by_axis_W_per_m_K": {"a": 7.6, "b": 7.6, "c": 7.2}, "isotopically_pure_conductivity_W_per_m_K": 7.5, "conductivity_in_100_nm_grains_W_per_m_K": 5.3, "conductivity_by_axis_within_one_100_nm_grain_W_per_m_K": {"a": 5.3, "b": 5.3, "c": 5.2}, "frequency_below_which_heat_is_carried_in_100_nm_grains_cm-1": {"50%": 115, "90%": 280}, "percent_of_heat_by_the_lowest_three_branches_in_100_nm_grains": 78, "lattice_thermal_diffusivity_mm2_per_s": 2.0, "isochoric_heat_capacity_MJ_per_m3_K": 3.74, "heat_carriers": {"median_free_path_nm": 30, "median_speed_km_per_s": 4.2, "median_lifetime_ps": 5.8, "percent_of_heat_capacity_that_carries_half_the_heat": 0.55}, "frequency_below_which_heat_is_carried_cm-1": {"50%": 87, "90%": 256}, "percent_of_heat_by_frequency_cm-1": {"0 to 50": 17, "50 to 100": 38, "100 to 150": 25, "150 to 200": 7, "200 to 250": 3, "250 to 300": 5, "300 to 350": 2, "over 350": 4}, "percent_of_heat_by_branch": {"1": 28, "2": 27, "3": 29, "4": 2, "5": 1, "6": 2, "7 to 30": 11}, "modes_that_carry_the_most_heat": [{"branch": 3, "at": "q = (1/11, 0, 0)", "equivalent_wavevectors": 6, "frequency_cm-1": 59, "speed_km_per_s": 8.4, "lifetime_ps": 24, "percent_of_heat": 9.1}, {"branch": 2, "at": "q = (1/11, 0, 0)", "equivalent_wavevectors": 6, "frequency_cm-1": 34, "speed_km_per_s": 4.8, "lifetime_ps": 28, "percent_of_heat": 3.5}, {"branch": 3, "at": "q = (0, 0, 1/3)", "equivalent_wavevectors": 2, "frequency_cm-1": 63, "speed_km_per_s": 7.5, "lifetime_ps": 24, "percent_of_heat": 3.4}, {"branch": 1, "at": "q = (1/11, 0, 0)", "equivalent_wavevectors": 6, "frequency_cm-1": 30, "speed_km_per_s": 4.3, "lifetime_ps": 33, "percent_of_heat": 3.3}, {"branch": 1, "at": "q = (0, 1/11, 1/3)", "equivalent_wavevectors": 6, "frequency_cm-1": 45, "speed_km_per_s": 4.2, "lifetime_ps": 28, "percent_of_heat": 2.7}, {"branch": 2, "at": "q = (0, 1/11, 1/3)", "equivalent_wavevectors": 6, "frequency_cm-1": 50, "speed_km_per_s": 4.7, "lifetime_ps": 21, "percent_of_heat": 2.5}, {"branch": 3, "at": "q = (1/11, 0, 1/3)", "equivalent_wavevectors": 6, "frequency_cm-1": 87, "speed_km_per_s": 7.9, "lifetime_ps": 7.4, "percent_of_heat": 2.5}, {"branch": 1, "at": "q = (1/11, 0, 1/3)", "equivalent_wavevectors": 6, "frequency_cm-1": 45, "speed_km_per_s": 4.2, "lifetime_ps": 25, "percent_of_heat": 2.3}], "heat_capacity_weighted_anharmonic_linewidth_percent_of_frequency": 2.6, "cubic_forces_at_classical_thermal_displacements_percent_of_harmonic": 19, "four_phonon_percent_of_heat_carrying_phonons_scattering": 6, "tunnelling_percent_of_conductivity": 8}, "ground_state": {"method": "r²SCAN+U", "program": "dft", "energy_above_hull_meV_per_atom": 38, "magnetic_order": "ferromagnetic"}, "notes_on_the_results": {"notes": ["The conductivity would be 6% higher without four-phonon scattering, and unchanged in the relaxation-time approximation.", "Our own correction for the longest sound waves, which phono3py's mesh samples poorly, gives 13% of the conductivity.", "The grains' walls are taken to scatter every phonon. The conductivity in grains includes 0.62 W/(m K) of tunnelling, which was calculated again with the walls' scattering added to the modes' widths. The values by axis within one grain include tunnelling.", "Tunnelling isn't calculated again for the mean values without four-phonon scattering and with one isotope of each element, but is held at 0.62 W/(m K).", "By the fitted force constants, the lowest optical mode at Γ is 202 cm⁻¹, moving the atoms mostly along c, with 56% of its kinetic energy on Ga, 25% on Cr (22% on Cr2) and 15% on Sc; and the lowest mode of the waves that double the cell, at q = (1/2, 0, 1/2), is 140 cm⁻¹, with 45% of its kinetic energy on Ga, 25% on O (16% on O2) and 24% on Cr (16% on Cr1). A mode can be low because its atoms are heavy, so these shares needn't show which atom is held most loosely.", "A separate calculation of its harmonic spectrum, by frozen waves, found no imaginary mode at its own wavevectors."]}, "run_times": {"this_property": ["Drawing of randomly displaced supercells: 2 s on 4 vCPUs (AMD EPYC).", "r²SCAN+U single point, 114 runs (spin-polarised): from 7 s (40 atoms, 9 k-points) to 24 s (50 atoms, 16 k-points) on 16 vCPUs, summing to 27 min.", "r²SCAN+U single point, 32 runs (spin-polarised): from 18 s (30 atoms, 9 k-points) to 32 s (40 atoms, 2×2×2 k-mesh) on 4 vCPUs (AMD EPYC), summing to 14 min.", "PBEsol+U single point, 2 runs (10 atoms, spin-polarised): 7 s (98 k-points) and 19 s (432 k-points) on 4 vCPUs (AMD EPYC).", "PBEsol+U relaxation (10 atoms, 98 k-points, spin-polarised, 6 steps): 15 s on 4 vCPUs (AMD EPYC).", "PBEsol+U single point with band energies (10 atoms, 432 k-points, bands at 90 k-points, spin-polarised): 10 s on 16 vCPUs (AMD EPYC).", "PBEsol+U single point with band energies, 2 runs (10 atoms, 432 k-points, spin-polarised): 18 s (bands at 15 k-points) and 22 s (bands at 22 k-points) on 4 vCPUs (AMD EPYC).", "PBEsol+U DFPT permittivity and Born charges with their ground state (10 atoms, 162 k-points, further k-points of its own for the field's response, spin-polarised): 17 s on 16 vCPUs (AMD EPYC).", "phono3py and FourPhonon, phonon Boltzmann transport with three-phonon scattering and randomly sampled four-phonon processes, after a fit of force constants to given forces (10 atoms, 1,089 three-phonon q-points): 5.0 min on 16 vCPUs (AMD EPYC).", "Together these used 9.6 vCPU-hours."]}}